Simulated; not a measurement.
{"material": "amorphous SiO₂/largely crystalline HfO₂ with an oxide layer of 50% Dy and 50% Nb", "family": "dipole layers between amorphous silica and largely crystalline hafnia", "design": {"dopant": "Dy", "codopant": "Nb", "share": 50}, "added_cations_1e14_per_cm2": {"Dy": 3.63, "Nb": 3.63}, "method": "Learned potentials made this structure. NEP89 quenched the two films, and PET-MAD relaxed them, and then, with every mass set to 25 u, melted the middle of the stack at 5000 K, held it at 3200 K for 4.5 ps, cooled it to 1400 K in 9 ps and then to 100 K, and relaxed it. r²SCAN in our DFT code at 500 eV (PAW, Γ point, dipole correction) then relaxed it for up to 12 steps, towards 0.12 eV/Å. Atoms tagged 0 stayed where the potentials put them, and those tagged 2 moved as one body. The undoped stacks' and crystalline oxides' values were calculated beforehand in our DFT code, with the same PAW files. A threshold shift is the vacuum step of a blank, which is the same stack with a layer of HfO₂, less this stack's. The learned potential is poor for open 4f shells, so it melted Y in place of Dy, and only the DFT relaxation tells the two apart. There Dy is trivalent, with its 4f electrons held in the core, so their levels are left out of the gap.", "check_against_measurements": "This method missed its check: for six elements, differences between mean shifts were 0.32 V off, where 0.25 was allowed and predicting no change gives 0.44. That supports a large change's direction, and not its size. The other quantities are unchecked. Measured with Dy alone, in other stacks: about −0.25 V from a 1 nm cap, of which an unknown share reached the interface (Van Elshocht et al., Journal of Vacuum Science and Technology B 27, 209, 2009). No measured shift was compared for Nb.", "limits": "There is no silicon channel, gate metal or fixed charge, and the layer was put at the interface by hand. The potentials have no explicit long-range electrostatics. PET-MAD's energies favour large dipoles more than r²SCAN's do, so it probably exaggerates differences between layers. The slab's free faces can set its gap. The melt's height is fixed by an assumed volume for each oxide, which the added thickness mostly repeats.", "note": "This is one small glass. Its step scatters from glass to glass by 0.6 to 1.2 V, depending on the layer, so only the mean of many is a prediction. A state's shares are as our DFT code divides it among the atoms, and another division would give other shares.", "caution": "Some of these results are doubtful; see the notes after them.", "zero_of_the_shifts": "The blank only adds HfO₂ to HfO₂, which should shift nothing, yet its vacuum step lies 0.26 ± 0.05 V from that of the stack with no layer, for an unknown cause. So the zero of these shifts is unsure by about that much, and those from the blank were mostly more negative than the measured ones.", "threshold_shift_of_all_cells_V": {"mean": -0.308, "standard_error": 0.074, "cells": 126, "mean_from_the_stack_with_no_layer": -0.041}, "r2SCAN": {"vacuum_step_hafnia_less_silica_eV": -0.755, "slab_gap_eV": 2.828, "highest_filled_state_shares": {"Si": 0.0, "O": 0.95, "Hf": 0.05, "Dy": 0.0, "Nb": 0.0}, "lowest_empty_state_shares": {"Si": 0.02, "O": 0.33, "Hf": 0.03, "Dy": 0.01, "Nb": 0.62}, "threshold_shift_V": -0.097, "largest_force_left_eV_per_angstrom": 0.679, "dopants": {"Dy": {"effective_coordination_number": 4.88, "oxygen_bond_angstrom": 2.224, "share_of_its_oxygens_on_Si": 0.25, "share_of_its_oxygens_on_Hf": 0.44}, "Nb": {"effective_coordination_number": 4.51, "oxygen_bond_angstrom": 1.919, "share_of_its_oxygens_on_Si": 0.29, "share_of_its_oxygens_on_Hf": 0.57}}, "Si_O_Si_bridges": 43, "oxygens_on_one_Si": 10, "O_O_bonds": 0}, "structure_from_the_learned_potentials": {"cell_angstrom": [10.5, 10.5, 30.0], "elements": "Si O Si O O O O O O Si O O O O Si Si O Si O Si O O O O Si O Si Si O O Si O O Si Si Si O O O Si O Si O O O Si Si Si Si O O O O O O O O O O O Si Si O O Si O O Si O O O O O O O Hf Hf O O Hf O O O Hf O O Hf O Hf O O Hf O Hf O O Hf Hf O O Hf O O Hf O O O O Hf Hf Hf O O O O O Hf O Hf O O O O O O O O Hf Hf O O O Hf Hf Hf O O O O O O Hf Hf O Dy O O O O Dy O Dy Nb O Dy O O O Nb O O O Nb O O O Nb O", "tags": "000101000011010100011110011110011111011001010010000110010001110111100011112121111121212121212111112212112121222211122122222112111221221212221222111111111111111111111111", "positions_angstrom": [[9.522, 5.212, 6.672], [1.116, 10.161, 7.883], [8.882, 2.516, 6.666], [2.054, 8.244, 15.196], [2.77, 6.05, 5.84], [6.845, 0.639, 13.259], [8.828, 3.955, 5.889], [6.67, 3.954, 9.238], [2.35, 8.626, 5.958], [1.227, 9.735, 6.293], [9.018, 5.12, 13.007], [8.569, 2.59, 12.723], [7.623, 1.512, 6.398], [4.408, 8.186, 10.452], [9.323, 7.994, 6.612], [2.974, 5.046, 9.408], [2.025, 3.406, 5.578], [4.542, 7.228, 9.123], [2.175, 1.933, 7.628], [3.609, 1.327, 10.806], [8.597, 8.528, 10.182], [0.709, 1.724, 9.839], [2.441, 1.89, 11.782], [5.944, 7.46, 8.304], [6.15, 8.318, 6.924], [4.457, 0.245, 11.592], [8.704, 6.14, 14.221], [9.967, 7.89, 9.701], [2.981, 0.468, 9.594], [8.635, 5.38, 8.04], [1.447, 2.0, 6.171], [6.426, 9.742, 10.381], [8.6, 0.414, 11.168], [5.188, 9.338, 11.303], [9.287, 3.89, 12.043], [1.34, 2.767, 10.951], [1.71, 0.561, 5.45], [4.418, 2.626, 10.233], [5.329, 8.834, 12.852], [3.375, 7.465, 6.408], [9.518, 6.581, 5.83], [7.69, 1.412, 12.096], [7.717, 8.217, 6.504], [4.493, 5.653, 9.585], [3.365, 7.484, 8.034], [2.111, 4.739, 6.554], [1.283, 7.281, 10.976], [8.258, 4.146, 9.015], [6.875, 0.624, 7.565], [3.033, 4.495, 7.849], [9.944, 7.774, 8.118], [6.697, 2.111, 11.064], [0.348, 3.461, 11.981], [5.924, 9.937, 7.017], [8.842, 2.826, 8.263], [9.638, 7.427, 14.136], [4.935, 7.755, 5.953], [0.576, 4.932, 7.052], [10.242, 9.147, 5.924], [0.838, 8.672, 10.18], [7.964, 9.973, 9.992], [5.952, 2.606, 9.743], [5.98, 1.523, 8.557], [10.289, 6.602, 10.67], [2.62, 1.358, 14.741], [8.852, 4.185, 10.513], [7.14, 6.668, 14.134], [1.67, 0.915, 8.78], [10.326, 1.927, 6.294], [8.086, 10.448, 8.41], [2.182, 3.891, 10.179], [1.728, 7.706, 12.452], [8.976, 1.7, 15.865], [2.611, 5.431, 16.439], [1.482, 4.649, 24.545], [3.35, 10.27, 20.191], [8.487, 6.094, 23.015], [8.452, 0.901, 20.79], [3.585, 9.986, 18.183], [10.335, 7.094, 20.182], [8.159, 0.357, 18.045], [4.889, 1.099, 20.934], [6.73, 2.258, 22.539], [10.383, 1.614, 20.232], [1.475, 2.206, 24.483], [7.99, 7.534, 17.056], [3.23, 3.501, 24.122], [7.473, 3.57, 17.63], [6.732, 3.508, 24.126], [0.354, 3.374, 19.823], [4.985, 9.9, 24.542], [3.846, 3.049, 20.616], [10.228, 7.501, 22.524], [3.095, 6.887, 20.25], [5.916, 1.178, 18.453], [10.068, 9.621, 16.32], [6.676, 0.186, 20.025], [4.11, 1.383, 17.518], [6.735, 10.228, 22.729], [8.487, 9.906, 24.54], [7.284, 1.776, 16.927], [3.235, 4.972, 22.73], [4.439, 3.434, 17.162], [6.589, 7.411, 20.398], [10.231, 10.227, 22.718], [3.726, 0.284, 14.234], [3.229, 2.251, 22.534], [1.373, 6.049, 20.962], [4.985, 0.843, 23.02], [10.234, 8.755, 24.108], [1.482, 0.84, 23.007], [10.223, 2.255, 22.528], [4.965, 6.255, 20.913], [4.142, 5.637, 14.071], [7.403, 8.912, 19.336], [8.483, 2.213, 24.491], [4.985, 6.091, 23.018], [5.529, 5.625, 16.434], [3.236, 8.754, 24.112], [6.745, 7.506, 22.533], [3.238, 7.5, 22.529], [3.236, 10.224, 22.721], [4.979, 4.652, 24.55], [5.2, 9.157, 20.489], [1.045, 0.95, 14.462], [1.484, 7.458, 24.477], [2.441, 1.193, 16.388], [8.254, 5.39, 17.572], [6.391, 7.364, 15.753], [8.494, 7.462, 24.49], [6.734, 4.979, 22.736], [7.027, 9.439, 15.444], [8.482, 0.847, 23.013], [1.484, 6.086, 23.011], [5.063, 5.019, 18.504], [4.977, 2.209, 24.496], [4.253, 6.963, 18.505], [4.99, 7.459, 24.488], [8.484, 4.656, 24.547], [10.233, 4.973, 22.726], [5.494, 3.639, 19.914], [6.74, 8.756, 24.118], [10.23, 3.502, 24.118], [1.485, 9.9, 24.533], [2.817, 8.062, 17.235], [2.261, 8.674, 20.319], [1.569, 0.785, 20.912], [3.19, 4.698, 19.512], [6.802, 6.01, 18.879], [3.514, 7.651, 13.693], [3.153, 2.922, 14.638], [0.379, 9.056, 14.277], [3.855, 4.53, 15.518], [8.474, 6.674, 20.877], [1.26, 4.673, 18.34], [0.602, 3.288, 16.684], [3.167, 1.868, 19.197], [2.251, 6.361, 10.086], [0.253, 1.548, 16.464], [4.735, 8.453, 15.426], [9.792, 5.732, 18.71], [10.055, 8.749, 19.065], [8.893, 9.154, 17.709], [8.783, 5.365, 15.662], [1.584, 6.893, 18.626], [5.61, 1.195, 15.836], [5.677, 10.23, 14.482], [0.179, 1.068, 18.259]]}, "structure_after_r2SCAN": {"cell_angstrom": [10.5, 10.5, 30.0], "elements": "Si O Si O O O O O O Si O O O O Si Si O Si O Si O O O O Si O Si Si O O Si O O Si Si Si O O O Si O Si O O O Si Si Si Si O O O O O O O O O O O Si Si O O Si O O Si O O O O O O O Hf Hf O O Hf O O O Hf O O Hf O Hf O O Hf O Hf O O Hf Hf O O Hf O O Hf O O O O Hf Hf Hf O O O O O Hf O Hf O O O O O O O O Hf Hf O O O Hf Hf Hf O O O O O O Hf Hf O Dy O O O O Dy O Dy Nb O Dy O O O Nb O O O Nb O O O Nb O", "tags": "000101000011010100011110011110011111011001010010000110010001110111100011112121111121212121212111112212112121222211122122222112111221221212221222111111111111111111111111", "positions_angstrom": [[9.522, 5.212, 6.672], [1.116, 10.161, 7.883], [8.882, 2.516, 6.666], [2.515, 7.783, 15.057], [2.77, 6.05, 5.84], [7.111, 0.373, 13.153], [8.828, 3.955, 5.889], [6.67, 3.954, 9.238], [2.35, 8.626, 5.958], [1.227, 9.735, 6.293], [9.014, 5.173, 12.846], [8.593, 2.585, 12.715], [7.623, 1.512, 6.398], [4.432, 8.19, 10.432], [9.323, 7.994, 6.612], [2.997, 5.022, 9.398], [2.025, 3.406, 5.578], [4.542, 7.228, 9.123], [2.175, 1.933, 7.628], [3.638, 1.27, 10.817], [8.631, 8.522, 10.188], [0.724, 1.737, 9.828], [2.455, 1.834, 11.764], [5.944, 7.46, 8.304], [6.15, 8.318, 6.924], [4.441, 0.158, 11.641], [9.062, 6.18, 14.097], [10.008, 7.886, 9.716], [2.995, 0.456, 9.578], [8.635, 5.38, 8.04], [1.447, 2.0, 6.171], [6.463, 9.782, 10.353], [8.718, 0.464, 11.044], [5.255, 9.31, 11.277], [9.319, 3.874, 12.011], [1.379, 2.749, 10.955], [1.71, 0.561, 5.45], [4.46, 2.57, 10.28], [5.566, 8.665, 12.738], [3.375, 7.465, 6.408], [9.518, 6.581, 5.83], [7.798, 1.357, 12.056], [7.717, 8.217, 6.504], [4.501, 5.654, 9.608], [3.365, 7.484, 8.034], [2.111, 4.739, 6.554], [1.374, 7.258, 10.935], [8.258, 4.146, 9.015], [6.875, 0.624, 7.565], [3.033, 4.495, 7.849], [9.944, 7.774, 8.118], [6.737, 2.061, 11.08], [0.378, 3.436, 11.979], [5.924, 9.937, 7.017], [8.842, 2.826, 8.263], [9.968, 7.444, 13.808], [4.935, 7.755, 5.953], [0.576, 4.932, 7.052], [10.242, 9.147, 5.924], [0.886, 8.67, 10.201], [8.011, 9.971, 9.974], [5.986, 2.584, 9.769], [5.98, 1.523, 8.557], [10.352, 6.604, 10.68], [3.101, 1.109, 14.656], [8.901, 4.144, 10.477], [7.556, 6.666, 14.401], [1.67, 0.915, 8.78], [10.326, 1.927, 6.294], [8.086, 10.448, 8.41], [2.249, 3.877, 10.218], [2.072, 7.578, 12.338], [9.478, 1.177, 15.522], [3.144, 4.941, 15.966], [2.412, 4.138, 24.212], [4.257, 9.849, 19.827], [9.418, 5.583, 22.682], [9.347, 0.508, 20.496], [4.208, 9.668, 17.787], [11.258, 6.53, 19.813], [8.746, -0.072, 17.834], [5.813, 0.639, 20.627], [7.66, 1.748, 22.206], [11.292, 1.188, 20.021], [2.406, 1.695, 24.15], [8.841, 7.395, 16.848], [4.161, 2.991, 23.789], [8.033, 3.185, 17.187], [7.662, 2.998, 23.793], [1.404, 2.902, 19.595], [5.915, 9.389, 24.209], [4.824, 2.64, 20.347], [11.159, 6.99, 22.192], [4.044, 6.379, 19.877], [6.519, 0.734, 18.137], [10.822, 9.419, 16.125], [7.582, -0.21, 19.684], [4.715, 1.056, 17.214], [7.665, 9.717, 22.396], [9.418, 9.395, 24.207], [7.826, 1.293, 16.622], [4.165, 4.462, 22.397], [4.954, 3.082, 16.912], [7.581, 6.949, 20.067], [11.162, 9.717, 22.385], [4.122, -0.142, 14.44], [4.16, 1.74, 22.201], [2.328, 5.601, 20.657], [5.916, 0.332, 22.687], [11.165, 8.244, 23.775], [2.413, 0.329, 22.674], [11.154, 1.744, 22.195], [5.934, 5.808, 20.531], [4.633, 5.224, 13.629], [8.569, 8.52, 19.355], [9.414, 1.702, 24.158], [5.916, 5.58, 22.686], [6.095, 5.133, 16.025], [4.167, 8.243, 23.779], [7.676, 6.996, 22.2], [4.169, 6.989, 22.196], [4.167, 9.713, 22.388], [5.909, 4.141, 24.217], [6.146, 8.713, 19.961], [1.557, 0.69, 14.328], [2.415, 6.947, 24.145], [2.852, 1.236, 16.303], [9.182, 4.834, 17.186], [6.815, 7.06, 16.134], [9.425, 6.952, 24.157], [7.664, 4.468, 22.403], [7.3, 9.254, 15.613], [9.413, 0.336, 22.68], [2.414, 5.575, 22.678], [5.933, 4.486, 18.094], [5.908, 1.698, 24.163], [5.14, 6.565, 17.987], [5.92, 6.948, 24.155], [9.414, 4.146, 24.214], [11.164, 4.462, 22.393], [6.455, 3.201, 19.554], [7.67, 8.245, 23.785], [11.161, 2.992, 23.785], [2.416, 9.389, 24.2], [3.392, 7.736, 17.045], [3.275, 8.177, 19.794], [2.45, 0.21, 20.585], [4.147, 4.266, 19.21], [7.627, 5.744, 18.229], [3.954, 7.231, 13.551], [3.792, 2.525, 14.293], [0.978, 8.828, 14.094], [4.513, 4.173, 15.127], [9.366, 6.065, 20.516], [2.154, 4.113, 17.977], [0.639, 3.016, 16.63], [4.007, 1.478, 19.015], [2.218, 6.342, 9.93], [0.694, 1.219, 16.278], [5.198, 7.972, 15.328], [10.677, 5.187, 18.383], [11.115, 8.204, 18.714], [9.785, 8.819, 17.578], [9.54, 5.256, 15.339], [2.472, 6.26, 18.34], [6.112, 1.008, 15.553], [6.064, 9.847, 14.434], [0.721, 0.625, 18.057]]}, "notes_on_the_results": {"known_limit": "Where our DFT code holds a lanthanide's 4f shell in the core, it uses pslibrary's PAW files with an added f projector. That projector was set by agreement with VASP, so a repeat in VASP isn't wholly independent. "}, "run_times": ["melt and quench of 2 cells with the learned potential PET-MAD, 64 runs (168 atoms): 1,987 to 5,715 s each on 4 vCPUs (AMD EPYC, Intel Xeon).", "r²SCAN relaxation in our DFT code, 127 runs (168 atoms): 121 to 622 s each on 16 vCPUs (AMD EPYC, Intel Xeon).", "HSE06 single point in our DFT code, 4 runs (168 atoms): 424 to 1,151 s each on 16 vCPUs (AMD EPYC, Intel Xeon)."]}